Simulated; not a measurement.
{"reaction": "B(NEtMe)3 + H2O → B(NEtMe)2(OH) + HNEtMe", "what": "Exchange of NEtMe in tris(ethylmethylamino)borane with H2O, in the gas", "ligands": {"NEtMe": "ethylmethylamido", "OH": "hydroxo"}, "about": "Each species is calculated as one uncharged molecule in vacuum, in its lowest form found, whatever its form in a real solid, liquid or vapour. Molecules are chosen to fill series, and some have never been made.", "series": ["Exchange of NEtMe in M(NEtMe)3 with H2O, in the gas", "Exchange of X in BX3 with H2O, in the gas", "Exchange of NEtMe in B(NEtMe)3 with a co-reactant, in the gas"], "method": {"program": "The DFT code, in Gaussian basis sets, with all electrons and scalar relativity (X2C).", "structures": "Shapes, conformers and spins were searched with the learned potential OrbMol-v2. The lowest few of each spin were then relaxed in PBE0-D3(BJ), which also gave the harmonic vibrations. That used x2c-TZVPPall on C and H, and the energies' basis on other atoms.", "energies": "Single points on those structures, each with a search for lower electronic states, in x2c-TZVPPall (quadruple zeta from K on) with added diffuse functions, and with no counterpoise correction. Open shells are unrestricted, and so is a singlet where that lowers it. Each species has the spin that is lowest in ωB97M-V, which is the main method. ωB97M(2) is a double hybrid.", "CCSD(T)": "On restricted Hartree–Fock orbitals, in x2c-TZVPPall, plus MP2's change on going to x2c-QZVPPall with added diffuse functions. Hf to Hg instead have cc-pwCVTZ-PP and cc-pwCVQZ-PP, with core potentials. The valence is correlated, with any shells just under it, and the rest is frozen. It isn't extrapolated to a complete basis.", "thermal_terms": "An ideal gas at 1 bar, of rigid rotors with PBE0-D3(BJ)'s unscaled harmonic vibrations. The entropy of modes under about 100 cm⁻¹ is damped by Grimme's formula. Only one conformer counts, so entropies and free energies of floppy molecules are rough. All the methods share these terms, and the spin–orbit shift.", "charges_and_bond_orders": "Intrinsic charges and spin populations come from the DFT code's own form of intrinsic atomic orbitals, and bond orders are Wiberg–Mayer indices in similar orbitals.", "spin_orbit_coupling": "Only degenerate radicals' first-order lowering is counted, from their PBE0 orbitals, or for a free atom from the DFT code's built-in PBE atom."}, "check_against_measurements": "This reaction counts as unchecked, as the check had too few cases like it. On 30 measured exchange enthalpies (nearly all the mean, per ligand, of replacing all of a centre's halides, methyls or hydrides with HF or water), ωB97M-V is off by a mean of 5 kJ/mol (11%), and passes the marks that were set beforehand.", "check_of_the_search": "Of 139 random reactions that were searched again, with 2.5 times the effort and other random starts, 0 of 263 species and 2 of 32 saddles came out over 4 kJ/mol lower. The largest fall in a barrier was 41 kJ/mol (13%). The reaction enthalpies moved by a mean of 0.1 kJ/mol (0.04%). That leaves out 1 whose repeat hadn't ended.", "products_less_reactants": {"enthalpy_at_298_K_kJ_per_mol": {"ωB97M-V": -29.0, "PBE0-D3(BJ)": -28.0, "r²SCAN-D4": -32.4, "ωB97M(2)": -28.4, "CCSD(T)": -27.4}, "agreement": "The 5 values agree on its sign. They span 5 kJ/mol, or 17% of ωB97M-V's.", "its_parts_kJ_per_mol": {"ωB97M-V electronic energy": -32.4, "spin–orbit shift": 0.0, "PBE0-D3(BJ) zero-point energy": 7.5, "heating to 298 K": -4.0}, "PBE0-D3(BJ)_entropy_at_298_K_J_per_mol_K": 49, "ωB97M-V_Gibbs_energy_at_1_bar_kJ_per_mol": {"298 K": -44, "500 K": -55, "700 K": -65}, "D3(BJ)_dispersion's_part_of_PBE0's_value_kJ_per_mol": 16.6}, "barrier": {"path": "One step, in the reactant's spin, in which one molecule of the co-reactant binds to the centre, and passes a hydrogen to the leaving ligand's donor atom. No other mechanism was searched, and one may be faster. Any complex of the two reactants isn't calculated here. Where a Lewis acid meets a base such as NH3 or H2O, the barrier from their complex can be higher by 100 kJ/mol or more.", "search": "It's the lowest found in 48 tries with the learned potential OrbMol-v2, refined in PBE0-D3(BJ). Only the potential's own saddle, which lies close by, was followed downhill to both sides.", "check_against_measurements": "This kind of step is unchecked, as the check had no such case. A check on 9 measured activation energies (of β-hydride elimination from alkyls of B, Al and Ga, and of the decay of SiH4, Si2H6 and GeH4) missed its marks, as only 5 gave a saddle in PBE0. With ωB97M-V added for such saddles, 9 of the same cases give one, and ωB97M-V is off by a mean of 10 kJ/mol (6.3%), and most on Si2H6, whose saddle lies under its products. Its changes between like molecules are 83% off, and too few are clear for a verdict.", "from_the_separate_reactants_to_the_saddle_without_tunnelling": {"enthalpy_at_298_K_kJ_per_mol": {"ωB97M-V": 98.9, "PBE0-D3(BJ)": 96.6, "r²SCAN-D4": 89.9, "ωB97M(2)": 102.8, "CCSD(T)": 103.0}, "agreement": "The 5 values agree on its sign. They span 13 kJ/mol, or 13% of ωB97M-V's.", "its_parts_kJ_per_mol": {"ωB97M-V electronic energy": 106.4, "spin–orbit shift": 0.0, "PBE0-D3(BJ) zero-point energy": -2.4, "heating to 298 K": -5.1}, "PBE0-D3(BJ)_entropy_at_298_K_J_per_mol_K": -148, "ωB97M-V_Gibbs_energy_at_1_bar_kJ_per_mol": {"298 K": 143, "500 K": 174, "700 K": 204}, "D3(BJ)_dispersion's_part_of_PBE0's_value_kJ_per_mol": -12.9}, "saddle_in_PBE0-D3(BJ)": {"imaginary_wavenumber_cm⁻¹": 1218, "breaking": [{"bond": "O–H", "length_Å": 1.177, "order": 0.43}, {"bond": "B–N", "length_Å": 1.604, "order": 0.76}], "forming": [{"bond": "N–H", "length_Å": 1.332, "order": 0.37}, {"bond": "B–O", "length_Å": 1.749, "order": 0.49}], "moving_hydrogen's_intrinsic_charge_e": 0.36, "centre's_intrinsic_charge_e": 0.43, "atoms_Å": "B 0.000 0.000 0.000; C -0.517 -3.383 0.662; C 0.639 -2.393 0.608; N 0.470 -1.334 -0.358; C 0.548 -1.765 -1.726; H -0.662 -3.881 -0.298; H -1.439 -2.865 0.927; H -0.325 -4.157 1.409; H 1.570 -2.939 0.392; H 0.765 -1.954 1.600; H 1.461 -2.351 -1.894; H -0.299 -2.390 -2.046; H 0.586 -0.905 -2.393; C -2.967 1.382 -1.749; C -1.861 0.344 -1.634; N -0.665 0.849 -0.999; C 0.109 1.731 -1.833; H -2.650 2.240 -2.345; H -3.258 1.751 -0.763; H -3.850 0.955 -2.230; H -1.636 -0.046 -2.640; H -2.221 -0.508 -1.052; H 0.270 1.311 -2.840; H -0.365 2.710 -1.968; H 1.094 1.902 -1.399; C 0.905 2.672 2.662; C 0.731 2.221 1.224; N 0.936 0.785 1.039; C 2.332 0.407 1.154; H 1.919 2.496 3.026; H 0.215 2.144 3.324; H 0.706 3.742 2.751; H 1.420 2.780 0.580; H -0.276 2.458 0.875; H 2.698 0.514 2.177; H 2.459 -0.626 0.842; H 2.957 1.033 0.504; O -1.098 -0.234 1.342; H -0.085 0.245 1.702; H -1.765 0.456 1.298"}}, "rates": {"method": "Transition-state theory for this one path, with no tunnelling or recrossing, for a free precursor molecule in 100 Pa of the co-reactant. It's capped where the step or its reverse would outrun the collisions of hard spheres 5 Å across. Where the two bind by over about 90 kJ/mol, most of the precursor can be held as their complex, and reacts more slowly than this. It's the forward rate alone, in the high-pressure limit, so a small molecule at a reactor's pressure can be far slower, and a surface far faster. The rates aren't checked against measurements, and an error of 10 kJ/mol changes one 8-fold at 300 °C. The methods share their entropies, whose error can be tenfold too, and isn't in the spread.", "200 °C": {"log10_of_the_rate_per_s": {"ωB97M-V": -8.7, "PBE0-D3(BJ)": -8.5, "r²SCAN-D4": -7.7, "ωB97M(2)": -9.2, "CCSD(T)": -9.2}, "spread_across_methods_in_powers_of_ten": 1.4, "in_ωB97M-V": {"set_by": "the saddle", "ΔH_kJ_per_mol": 99, "log10_of_the_prefactor_of_exp(−ΔH/RT)_per_s": 2.2}}, "300 °C": {"log10_of_the_rate_per_s": {"ωB97M-V": -6.8, "PBE0-D3(BJ)": -6.5, "r²SCAN-D4": -5.9, "ωB97M(2)": -7.1, "CCSD(T)": -7.1}, "spread_across_methods_in_powers_of_ten": 1.2, "in_ωB97M-V": {"set_by": "the saddle", "ΔH_kJ_per_mol": 100, "log10_of_the_prefactor_of_exp(−ΔH/RT)_per_s": 2.3}}, "400 °C": {"log10_of_the_rate_per_s": {"ωB97M-V": -5.4, "PBE0-D3(BJ)": -5.2, "r²SCAN-D4": -4.7, "ωB97M(2)": -5.7, "CCSD(T)": -5.7}, "spread_across_methods_in_powers_of_ten": 1.0, "in_ωB97M-V": {"set_by": "the saddle", "ΔH_kJ_per_mol": 100, "log10_of_the_prefactor_of_exp(−ΔH/RT)_per_s": 2.4}}}, "species": [{"species": "B(NEtMe)3", "name": "tris(ethylmethylamino)borane", "formula": "C9H24BN3", "spin": "singlet", "starts_relaxed": {"by the learned potential": 48, "by DFT, until clearly higher": 2}, "in_PBE0-D3(BJ)": {"bonds_to_the_centre": [{"ligand": "NEtMe", "count": 3, "distances_Å": {"B–N": 1.437}, "bond_order": 1.12, "relaxed_force_constant_N_per_m": 522, "ligand's_intrinsic_charge_e": -0.12}], "angles_degrees": {"N–B–N": [120]}, "centre's_charge_e": {"intrinsic": 0.35, "Bader": 2.24}, "dipole_moment_D": 0.03, "highest_filled_level_eV": -5.83, "orbital_gap_eV": 5.58, "zero_point_energy_kJ_per_mol": 891.3, "entropy_at_298_K_J_per_mol_K": 534, "strongest_harmonic_infrared_bands_[cm⁻¹,km/mol]": [[1318, 217], [1467, 324], [1534, 301], [2976, 210], [2991, 306]], "atoms_Å": "B 0.000 0.000 0.000; C -1.037 -3.088 1.459; C 0.193 -2.249 1.144; N 0.052 -1.436 -0.040; C -0.030 -2.179 -1.270; H -1.258 -3.803 0.664; H -1.912 -2.448 1.591; H -0.886 -3.656 2.379; H 1.065 -2.912 1.045; H 0.391 -1.589 1.989; H 0.814 -2.876 -1.352; H -0.949 -2.772 -1.365; H 0.014 -1.497 -2.118; C -3.258 1.019 -1.045; C -2.043 0.211 -1.478; N -0.795 0.717 -0.958; C -0.407 2.001 -1.480; H -3.213 2.048 -1.404; H -3.331 1.043 0.045; H -4.173 0.572 -1.440; H -2.008 0.177 -2.577; H -2.164 -0.815 -1.133; H -0.415 1.987 -2.578; H -1.063 2.822 -1.164; H 0.604 2.242 -1.155; C -0.001 1.857 3.048; C 0.323 1.962 1.565; N 0.767 0.719 0.979; C 2.045 0.257 1.454; H 0.873 1.577 3.638; H -0.778 1.108 3.217; H -0.361 2.816 3.429; H 1.085 2.742 1.418; H -0.571 2.289 1.034; H 2.038 -0.049 2.508; H 2.372 -0.597 0.863; H 2.800 1.048 1.352"}}, {"species": "H2O", "name": "water", "formula": "H2O", "smiles": "O", "spin": "singlet"}, {"species": "B(NEtMe)2(OH)", "name": "bis(ethylmethylamino)(hydroxy)borane", "formula": "C6H17BN2O", "spin": "singlet", "starts_relaxed": {"by the learned potential": 40, "by DFT, until clearly higher": 3}, "in_PBE0-D3(BJ)": {"bonds_to_the_centre": [{"ligand": "NEtMe", "count": 1, "distances_Å": {"B–N": 1.431}, "bond_order": 1.12, "relaxed_force_constant_N_per_m": 539, "ligand's_intrinsic_charge_e": -0.12}, {"ligand": "NEtMe", "count": 1, "distances_Å": {"B–N": 1.421}, "bond_order": 1.15, "relaxed_force_constant_N_per_m": 566, "ligand's_intrinsic_charge_e": -0.1}, {"ligand": "OH", "count": 1, "distances_Å": {"B–O": 1.39}, "bond_order": 1.05, "relaxed_force_constant_N_per_m": 537, "ligand's_intrinsic_charge_e": -0.25}], "angles_degrees": {"N–B–N": [124], "N–B–O": [116, 120]}, "centre's_charge_e": {"intrinsic": 0.48, "Bader": 2.29}, "dipole_moment_D": 1.63, "highest_filled_level_eV": -5.88, "orbital_gap_eV": 5.65, "zero_point_energy_kJ_per_mol": 637.7, "entropy_at_298_K_J_per_mol_K": 464, "strongest_harmonic_infrared_bands_[cm⁻¹,km/mol]": [[1326, 115], [1442, 230], [1561, 448], [2992, 151], [3011, 126]], "atoms_Å": "B 0.000 0.000 0.000; C 2.699 1.229 -1.772; C 2.238 1.091 -0.327; N 0.806 1.174 -0.141; C 0.278 2.512 -0.209; H 2.284 0.436 -2.399; H 2.386 2.182 -2.203; H 3.788 1.178 -1.837; H 2.718 1.870 0.279; H 2.590 0.140 0.081; H -0.808 2.489 -0.259; H 0.571 3.122 0.656; H 0.630 3.031 -1.107; C -2.097 -2.194 1.490; C -2.188 -1.124 0.413; N -1.283 -0.009 0.611; C -1.718 0.938 1.604; H -2.822 -2.990 1.305; H -2.300 -1.788 2.483; H -1.098 -2.632 1.497; H -1.972 -1.575 -0.556; H -3.213 -0.734 0.362; H -2.045 0.427 2.516; H -2.561 1.551 1.255; H -0.905 1.603 1.885; O 0.460 -1.226 -0.468; H 1.197 -1.140 -1.069"}}, {"species": "HNEtMe", "name": "ethylmethylamine", "formula": "C3H9N", "smiles": "CCNC", "spin": "singlet"}], "run_times": ["search over shapes, conformers and spins, with the learned potential OrbMol-v2, 4 runs (3 to 37 atoms): 13 to 288 s each on 4 vCPUs (AMD EPYC).", "PBE0-D3(BJ) relaxations and vibrations, in the DFT code (37 atoms): 252 s on 16 vCPUs (AMD EPYC).", "single points in four functionals, with PBE0's charges and bond orders, in the DFT code, 2 runs (37 to 40 atoms): 185 to 241 s each on 16 vCPUs (AMD EPYC).", "PBE0-D3(BJ) relaxations and vibrations, in the DFT code, 2 runs (3 to 13 atoms): 7 to 25 s each on 4 vCPUs (AMD EPYC).", "single points in four functionals, with PBE0's charges and bond orders, in the DFT code, 2 runs (3 to 13 atoms): 13 to 39 s each on 4 vCPUs (AMD EPYC).", "PBE0-D3(BJ) relaxations and vibrations, in the DFT code (27 atoms): 230 s on 8 vCPUs (AMD EPYC).", "single points in four functionals, with PBE0's charges and bond orders, in the DFT code (27 atoms): 203 s on 8 vCPUs (AMD EPYC).", "CCSD(T) in a triple-zeta basis, and MP2 in a quadruple-zeta one, in the DFT code, 3 runs (27 to 40 atoms): 24 to 80 s each on one H200.", "CCSD(T) in a triple-zeta basis, and MP2 in a quadruple-zeta one, in the DFT code (3 atoms): 3 s on 4 vCPUs (AMD EPYC).", "CCSD(T) in a triple-zeta basis, and MP2 in a quadruple-zeta one, in the DFT code (13 atoms): 26 s on 8 vCPUs (AMD EPYC).", "search for the saddle point, with the learned potential OrbMol-v2 (40 atoms): 2,579 s on 4 vCPUs (AMD EPYC).", "PBE0-D3(BJ) saddle search and vibrations, in the DFT code (40 atoms): 305 s on 16 vCPUs (AMD EPYC)."]}